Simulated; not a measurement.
{"formula": "Cs2HfCl4F2", "space_group": "C2/m", "property": "relaxed structure and formation energy", "method": {"name": "r²SCAN+rVV10", "program": "dft"}, "notes": ["A learned potential took the relaxation's first steps, and DFT finished it. No distortion of lower symmetry was looked for, except any that an order of spins or orbitals brings, so the crystal may be unstable against one.", "The values with spin–orbit coupling rest on a further run, with no atom moved. All the others leave it out.", "The hull is built from a list of measured and predicted phases of these elements, in the same method. Most of those were relaxed by a learned potential and then loosely by DFT, which in a few left the potential's cell as it was.", "In our tests the cohesive energies of 22 transition metals missed by 0.4 eV per atom on average, and a compound carries its elements' errors in proportion.", "The formation energy is relative to bcc Cs, hcp Hf, Cl₂ molecules and F₂ molecules.", "Our list of phases has no other structure of this formula, so none was compared.", "The gap of a halide in r²SCAN+rVV10 is typically 25 to 35% too narrow, by our tests."], "values": {"formation_energy_eV_per_atom": -2.846, "energy_above_hull_meV_per_atom": 29, "cohesive_energy_eV_per_atom": 4.54, "band_gap_eV": 4.83, "gap_is_direct": true, "least_direct_gap_eV": 4.83, "density_g_per_cm3": 4.26, "volume_Å3_per_atom": 27.01, "magnetic_order": "none", "formation_energy_with_spin_orbit_eV_per_atom": -2.845, "band_gap_with_spin_orbit_eV": 4.82, "least_direct_gap_with_spin_orbit_eV": 4.82, "dimensions_of_bonding": 3, "is_polar": false, "nearest_neighbours_Å": {"Hf–F": 1.97, "Hf–Cl": 2.47, "Cs–F": 2.99}, "neighbours": {"Cs": "3 F (1 at 2.99 and 2 at 3.64 Å) and 8 Cl at 3.51 to 3.58 Å", "Hf": "2 F at 1.97 Å (180° apart) and 4 Cl at 2.47 Å [HfF₂Cl₄ octahedron]", "Cl": "1 Hf at 2.47 Å and 4 Cs at 3.51 to 3.58 Å", "F": "1 Hf at 1.97 Å and 3 Cs (1 at 2.99 and 2 at 3.64 Å)"}, "lowest_mixture_of_other_formulas": [{"formula": "Cs2HfCl6", "space_group": "Fm-3m", "share_of_atoms": 0.6, "formation_energy_eV_per_atom": -2.414, "structure_is_from": "the Materials Project"}, {"formula": "CsHfF5", "space_group": "Cmce", "share_of_atoms": 0.311, "formation_energy_eV_per_atom": -3.917, "structure_is_by_analogy": true}, {"formula": "CsCl", "space_group": "Pm-3m", "share_of_atoms": 0.089, "formation_energy_eV_per_atom": -2.341, "structure_is_from": "the Materials Project"}], "energy_above_that_mixture_meV_per_atom": 29}, "structure": {"cell": {"a": 11.804, "b": 7.21, "c": 5.818, "beta": 100.95}, "sites": [["Cs", "4i", 0.3303, 0, 0.6696], ["Hf", "2a", 0, 0, 0], ["Cl", "8j", 0.0941, 0.2442, 0.8042], ["F", "4i", 0.134, 0, 0.2605]], "relaxed_in": "r²SCAN+rVV10", "before_relaxation": {"source": "a calculated one from the Alexandria database", "space_group": "C2/m", "cell": {"a": 12.145, "b": 7.471, "c": 6.025, "beta": 101.44}, "sites": [["Cs", "4i", 0.3281, 0, 0.6727], ["Hf", "2a", 0, 0, 0], ["Cl", "8j", 0.091, 0.238, 0.8108], ["F", "4i", 0.1317, 0, 0.254]]}}, "notes_on_the_results": {"notes": ["No moments survive from a start with parallel spins.", "The band gap is direct, at Γ."], "on_the_method": {"known_error": "On compounds with a large volume per atom in our tests, it missed measured formation enthalpies by 0.06 eV per atom and volumes by 1.7% on average. Its competing phases and elements may have used any of our builds. Put on one zero, their energies agreed within 0.13 meV per atom in nine of ten, but about one magnetic run in fifty ended in another state."}}, "run_times": {"relaxation_and_ground_state": ["The learned potential PET-MAD, first guess at the structure, which DFT may not use (9 atoms): 12 s on 4 vCPUs (AMD EPYC).", "r²SCAN+rVV10 single point, 2 runs (9 atoms): 8 s (30 k-points) and 23 s (48 k-points, spin-polarised) on 4 vCPUs (Intel Xeon).", "r²SCAN+rVV10 single point (9 atoms, 180 k-points): 5 s on 16 vCPUs (AMD EPYC).", "r²SCAN+rVV10 relaxation (9 atoms, 48 k-points, 5 steps): 7 s on 16 vCPUs (Intel Xeon).", "r²SCAN+rVV10 single point with band energies (9 atoms, 48 k-points, bands at 83 k-points): 8 s on 16 vCPUs (Intel Xeon).", "r²SCAN+rVV10 single point with band energies (9 atoms, 48 k-points, bands at 17 k-points): 14 s on 4 vCPUs (Intel Xeon).", "r²SCAN+rVV10+SOC single point with band energies (9 atoms, 30 k-points, bands at 11 k-points): 11 s on 16 vCPUs (Intel Xeon).", "Together these used 12 vCPU-minutes."]}}